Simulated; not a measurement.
{"formula": "MgSn2F6", "space_group": "P2_1/c", "property": "electric field gradients and quadrupole couplings", "method": {"name": "r²SCAN", "program": "dft", "known_error": "In our tests on 74 crystals, 83 quadrupole couplings of various elements lay typically 10% from the measured ones, and within 25% four times in five, though small ones can be far off."}, "notes": ["The gradients are for atoms at rest. Vzz is the tensor's principal value of largest size. A coupling is the size of eQVzz/h, for the isotope's tabulated quadrupole moment Q (Stone, IAEA, INDC(NDS)-0833, 2021). A site's number counts its element's sites in the structure's order.", "Spin–orbit coupling is left out, which can move the gradients at and beside Sn. In our tests it moved some heavy elements' by next to nothing, and Bi's in Bi₂Se₃ by over half.", "The remaining notes are on the crystal's structure and ground state.", "The gap of a halide in r²SCAN is typically 25 to 35% too narrow, by our tests."], "values": {"sites": {"Mg": {"Vzz_1e21_V_per_m2": 0.32, "asymmetry": 0.24, "Vzz_axis": "at 77° to its shortest bond (to F)", "isotope": "25Mg", "quadrupole_coupling_size_MHz": 1.53, "highest_NQR_line_MHz": 0.455}, "Sn": {"Vzz_1e21_V_per_m2": -23.7, "asymmetry": 0.08}, "F1": {"Vzz_1e21_V_per_m2": 7.18, "asymmetry": 0.27}, "F2": {"Vzz_1e21_V_per_m2": 7.44, "asymmetry": 0.36}, "F3": {"Vzz_1e21_V_per_m2": 7.13, "asymmetry": 0.32}}}, "structure": {"cell": {"a": 5.533, "b": 7.756, "c": 9.393, "beta": 124.01}, "sites": [["Mg", "2a", 0, 0, 0], ["Sn", "4e", 0.2648, 0.1197, 0.7411], ["F", "4e", 0.1799, 0.1169, 0.2239], ["F", "4e", 0.2978, 0.6848, 0.6088], ["F", "4e", 0.2715, 0.1313, 0.9657]], "relaxed_in": "r²SCAN", "starting_structure": "a calculated one from the Alexandria database"}, "ground_state": {"method": "r²SCAN", "program": "dft", "energy_above_hull_meV_per_atom": 24, "magnetic_order": "none"}, "notes_on_the_results": {"notes": ["The remaining notes are on the crystal's structure and ground state.", "An estimate puts this formula's other structure higher. It rests on a stored DFT result in the DFT code's r²SCAN+rVV10, shifted by a fit to the scale of the DFT code's r²SCAN. Only the shift depends on a structure that a learned potential relaxed."]}, "run_times": {"this_property": ["r²SCAN single point with electric field gradients (18 atoms, 120 k-points): 10 s on 16 vCPUs (AMD EPYC)."]}}